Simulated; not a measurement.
{"formula": "FeNb2VSe10", "space_group": "Pm", "property": "Bader charges", "method": {"name": "r²SCAN+rVV10, with Bader's analysis of the density", "program": "our DFT code", "known_error": "In our tests on over 100 crystals, our DFT code's and VASP's mean charges of an element differed by 0.01 e in the median, and by about 0.3 e at most, in perchlorates, where our DFT code's match a calculation with all the electrons."}, "notes": ["Sites are numbered by element in the order of the structure's list, and are given only where an element's atoms differ by 0.05 e or more.", "A Bader charge is not an oxidation state: in a salt it's usually smaller, and in an alloy it also counts how the atoms share the space.", "Our own script averages the atoms' charges, and gives any maximum of the density on a bond between two like atoms of a non-metal or metalloid to those atoms.", "Electrons between the atoms, as in an electride, count as an atom's unless the density has a maximum there.", "The remaining notes are on the crystal's structure and ground state.", "Without a U, r²SCAN+rVV10 can turn an insulating sulfide or selenide with moments into a metal, as r²SCAN did GaV₄S₈ in our tests, though most such metals had no gap in HSE06 either.", "r²SCAN+rVV10 can give a metal moments that are too large, or that the real one lacks, and can choose the wrong order."], "caution": "The crystal's structure or ground state is in some doubt; see the notes after the results.", "values": {"mean_charges_e": {"Fe": 0.97, "Nb": 1.65, "V": 1.39, "Se": -0.57}, "charges_of_unlike_sites_e": {"Se1": -0.75, "Se2": -0.78, "Se3": -0.34, "Se4": -0.74, "Se5": -0.3, "Se6": -0.62, "Se7": -0.29, "Se8": -0.79, "Se9": -0.34, "Se10": -0.71}, "mean_basin_volumes_Å3": {"Fe": 10.9, "Nb": 12.7, "V": 10.1, "Se": 25.7}}, "structure": {"cell": {"a": 10.473, "b": 3.491, "c": 9.171, "beta": 115.16}, "sites": [["Fe", "1a", 0, 0, 0], ["Nb", "1a", 0.4435, 0, 0.7147], ["Nb", "1b", 0.7179, 0.5, 0.1655], ["V", "1b", 0.1827, 0.5, 0.8914], ["Se", "1a", 0.1728, 0, 0.6825], ["Se", "1a", 0.2548, 0, 0.1064], ["Se", "1a", 0.5941, 0, 0.2819], ["Se", "1a", 0.7144, 0, 0.9497], ["Se", "1a", 0.8446, 0, 0.4002], ["Se", "1b", -0.0085, 0.5, 0.1966], ["Se", "1b", 0.3235, 0.5, 0.4769], ["Se", "1b", 0.4464, 0.5, 0.9305], ["Se", "1b", 0.5722, 0.5, 0.6046], ["Se", "1b", 0.9256, 0.5, 0.7907]], "relaxed_in": "r²SCAN+rVV10", "starting_structure": "a calculated one from the Alexandria database"}, "ground_state": {"method": "r²SCAN+rVV10", "program": "our DFT code", "energy_above_hull_meV_per_atom": 10, "magnetic_order": "antiferromagnetic"}, "notes_on_the_results": {"notes": ["The remaining notes are on the crystal's structure and ground state.", "The crystal's relaxation moved far from the starting structure."]}, "run_times": {"this_property": ["Our DFT code, r²SCAN+rVV10 single point with Bader charges (28 atoms, 140 k-points, spin-polarised): 7.8 min on 16 vCPUs (AMD EPYC)."]}}